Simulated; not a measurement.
{"formula": "Pt2Ge", "space_group": "P-62m", "property": "optical response and colour of a metal", "method": {"name": "r²SCAN", "program": "dft", "known_error": "In our tests on 21 metals, its reflectance near 633 nm missed the measured one by 4 percentage points in the median, but by 19 to 28 in copper, TiN and AuAl₂, and in an earlier test by 38 in VN."}, "notes": ["The spectrum is that of independent particles, without local fields or spin–orbit coupling. The free electrons' damping isn't calculated, but taken as 0.1 eV. The transitions between bands are smeared by 0.1 eV, and their lifetimes, which would smooth peaks and dips, are left out.", "A reflectance is a flat surface's at normal incidence, and the colour is that of its mirror reflection in daylight. They and ε are means over polarisations. The film is free-standing and has that mean ε, and the sunlight is AM1.5G. The sphere is far smaller than the wavelength, and a value for a range is a mean over photon energy.", "The lowest plasmon is taken as the first energy at which ε₁ rises through zero with an ε₂ under 2, or under 5 if that zero is sharp. The strongest peak of energy loss can lie far higher. Over 8 eV ε₁ often grazes zero, so the plasmon can be many eV wide, and another zero could have counted. Its energy hasn't been tested against measurement.", "The remaining notes are on the crystal's structure and ground state.", "A real form can lie above another if it is made at high pressure or temperature. DFT can also misrank two forms, as r²SCAN puts rutile above anatase, and hcp Co above bcc."], "values": {"unscreened_plasma_energy_of_free_electrons_eV": 4.29, "least_unscreened_plasma_energy_over_polarisations_eV": 3.8, "polarisation_of_plasmon_and_onset": "along c", "lowest_plasmon_eV": 15.52, "interband_onset_eV": null, "reflectance_percent": {"450 nm": 56, "550 nm": 59, "633 nm": 59, "650 nm": 59}, "permittivity_at_633_nm": {"ε1": 3.8, "ε2": 32}, "interband_ε2": {"0.5 eV": 9.6, "0.75 eV": 4.6, "1 eV": 14, "1.25 eV": 22, "1.5 eV": 26, "2 eV": 30, "3 eV": 13, "5 eV": 9.5}, "colour_CIELAB": {"L*": 81, "a*": -2, "b*": 3, "C*": 3}, "sunlight_absorbed_by_an_opaque_piece_percent": 44, "daylight_through_a_10_nm_film_percent": 16, "width_of_hyperbolic_range_eV": 0.19, "absorption_of_a_small_sphere_in_water_um2_per_um3": {"400 to 700 nm": 13, "700 to 1350 nm": 3.8}, "mean_interband_ε2_from_800_to_2500_nm": 15}, "structure": {"cell": {"a": 6.724, "c": 3.558}, "sites": [["Pt", "3f", 0.3783, 0, 0], ["Pt", "3g", 0.7172, 0, 0.5], ["Ge", "1a", 0, 0, 0], ["Ge", "2d", "1/3", "2/3", 0.5]], "relaxed_in": "r²SCAN", "starting_structure": "a calculated one from the Materials Project"}, "ground_state": {"method": "r²SCAN", "program": "dft", "energy_above_hull_meV_per_atom": 68, "magnetic_order": "none"}, "notes_on_the_results": {"notes": ["The free electrons' plasma energy is 4.29 eV (3.8 across c and 5.1 along c). The plasmon is given for light polarised along c, where the crystal conducts best. That polarisation's ε₁ first rises through zero at 1.07 eV, but with an ε₂ of 9.7 that is too damped to count as a plasmon. The lowest zero that is sharp, or has little loss, is the plasmon at 15.52 eV.", "Up to 8 eV, the mean ε₂ of the transitions between bands has a local peak of 36 at 1.8 eV. For light polarised along c, the ε₂ of the transitions between bands is already over 1 at 0.3 eV, the lowest energy that is looked at, so no onset is given. A clear window, in which it stays under 1 just above the plasmon, is looked for only where the plasmon lies under 5 eV.", "At 633 nm, depending on the polarisation, it reflects 61% across c and 53% along c, a contrast of 8 points.", "The absorption of a small sphere of it in water has no strong, clear peak between 0.5 and 5 eV, but rises to 42 μm² per μm³ by 5 eV. The sphere's plasmon needs ε₁ near −3.5 and a small ε₂.", "From 0.74 eV to 0.93 eV the crystal is hyperbolic: ε₁ is negative for one polarisation and positive for another, and in both larger in size than ε₂. The loss matters least at 0.82 eV, where ε is 17 + 7.2i across c and −21 + 9.0i along c. Its lower end is set by the positive ε₁, where ε is 7.5 + 8.4i across c. Its upper end is set by the negative ε₁, where ε is −8.4 + 9.0i along c.", "The remaining notes are on the crystal's structure and ground state.", "The crystal lies 68 meV per atom above another structure of this formula, one built by analogy with a form of Pt₂Si, in space group I4/mmm."]}, "run_times": {"this_property": ["r²SCAN single point with independent-particle optics (9 atoms, 588 k-points, 73 empty bands): 35 min on 4 vCPUs (AMD EPYC)."]}}